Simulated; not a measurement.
{"formula": "Li3Bi2PuS6", "space_group": "C2/m", "property": "magnetic ground state among collinear orders", "method": {"name": "r²SCAN", "program": "dft", "known_error": "On compounds of Ce, Yb and the actinides in our tests, it told rightly whether a magnet has a net moment or is an antiferromagnet in 29 of 41, and gave moments to 30 of 43 that have no magnetic order."}, "notes": ["The moments are spins alone, and a site's is that within a sphere whose radius is about 0.4 of its atom's shortest bond.", "The values with spin–orbit coupling rest on a further run, with no atom moved and the spins started along c. All the others leave it out. A small change in an actinide's spin doesn't show that the coupling matters little.", "A partly filled 5f shell has several states in r²SCAN, and a calculation can end in one that is up to 0.1 eV per atom above the lowest, with another gap and another ranking of the magnetic orders.", "The moments on plutonium are the spins alone, without the orbital moment, which opposes the spin and is usually as large or larger. The real moments on plutonium, and their order, may be quite different, or they may vanish. With five 5f electrons plutonium's real moment is about 1 μB at most, and with six it is zero, so a larger spin here doesn't mean a larger real moment.", "r²SCAN puts the filled 5f levels of plutonium too high and the empty ones too low, so the real gap may be much wider than r²SCAN's.", "The ground state's two gaps alone don't show whether spin–orbit coupling has inverted the bands.", "With spin–orbit coupling a gap in r²SCAN is usually too narrow, unless the bands are inverted, so it needn't be nearer the real one than the gap without."], "caution": "Some of these results are doubtful; see the notes after them.", "structure": {"cell": {"a": 6.905, "b": 11.979, "c": 6.676, "beta": 110}, "sites": [["Li", "2a", 0, 0, 0], ["Li", "4g", 0, 0.3203, 0], ["Bi", "4h", 0, 0.1653, 0.5], ["Pu", "2d", 0, 0.5, 0.5], ["S", "4i", 0.2529, 0, 0.7569], ["S", "8j", 0.2479, 0.1659, 0.2408]], "relaxed_in": "r²SCAN", "starting_structure": "a calculated one from the Alexandria database"}, "values": {"magnetic_order": "antiferromagnetic", "kind_of_order_is_decided_in_this_method": true, "net_moment_μB_per_formula_unit": 0.0, "site_moments_μB": {"Pu": [4.74, -4.74]}, "with_spin_orbit": {"sizes_of_spin_moments_μB": {"Pu": 4.55}}, "without_it_on_the_same_k_points": {"sizes_of_spin_moments_μB": {"Pu": 4.74}}, "list_of_orders": [{"order": "the ground state's order (spins opposed in none of the Pu–Pu pairs at 6.67 Å and 2/3 at 6.91 Å)", "energy_meV_per_magnetic_atom": -0.7}, {"order": "spins opposed in all of the Pu–Pu pairs at 6.67 Å and 2/3 at 6.91 Å", "energy_meV_per_magnetic_atom": 0.0}, {"order": "parallel spins", "energy_meV_per_magnetic_atom": 0}, {"order": "spins opposed in all of the Pu–Pu pairs at 6.67 Å and none at 6.91 Å", "energy_meV_per_magnetic_atom": 0.3}]}, "ground_state": {"method": "r²SCAN", "program": "dft", "energy_above_hull_meV_per_atom": 3}, "notes_on_the_results": {"notes": ["By their coarse meshes of k-points, the list's energies can be several meV off.", "Spins are parallel out to 6.68 Å, and opposed in 2/3 of the Pu–Pu pairs at 6.91 Å and in all at 7.79 Å. The spins form alternating (110) layers, 5.7 Å apart. With its spins parallel, the net moment is 5.00 μB per formula unit, which counts the spin outside the spheres too.", "No state is clearly lower than this one, of those found from seven collinear starts. The list's distances and energies, per Pu, are from rougher runs with fewer k-points, on the structure relaxed from parallel spins. With the two compared states relaxed and with the full k-points, this state lies 2.9 meV per Pu below parallel spins. The list leaves out further states, from +2.9 up.", "In its magnetic order, a distortion shifts atoms by up to 0.02 Å, which is averaged out in the structure that is given."]}}